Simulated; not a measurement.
{"material": "amorphous As₃₉S₄₀Se₂₁", "nominal_atomic_percent": {"As": 39.0, "S": 40.0, "Se": 21.0}, "how_its_cells_were_made": "A learned potential (a NEP) cooled 6 melts of about 100 atoms (starting temperature 1200 K) at 0.7 K/ps, under 0.3 GPa, and another, PET-MAD, annealed them. VASP, in r²SCAN+rVV10 without spin, then relaxed each glass's atoms and volume at 0 K. The melts were cooled under a load, which was chosen to bring six trial glasses near their measured densities. So fast a quench leaves more disorder than a real glass has, and the composition may really crystallise or unmix.", "cell": "Number 2 of 6. One cell's values scatter about the glass's.", "atoms_in_the_cell": {"As": 40, "S": 41, "Se": 21}, "structure": {"method": "A learned potential's quench, last relaxed in r²SCAN+rVV10 by our DFT code.", "cubic_cell_side_angstrom": 14.004, "positions_angstrom": {"As": [[3.42, 2.8, 9.54], [4.92, 4.95, 0.9], [10.4, 8.81, 10.88], [5.16, 12.35, 6.28], [12.07, 10.67, 4.41], [10.66, 3.04, 0.08], [7.52, 4.04, 12.72], [11.3, 10.63, 7.57], [6.57, 9.55, 10.1], [1.7, 9.0, 2.31], [2.3, 7.6, 5.82], [10.85, 0.13, 1.68], [3.99, 7.64, 8.93], [1.68, 8.12, 11.3], [3.43, 0.75, 12.74], [1.3, 4.58, 7.29], [9.79, 7.39, 4.58], [12.26, 11.48, 9.77], [8.49, 8.04, 7.46], [2.73, 11.72, 4.16], [6.43, 10.23, 6.7], [13.15, 2.4, 11.84], [9.07, 0.01, 11.47], [1.03, 13.84, 10.18], [6.78, 1.05, 4.18], [8.36, 11.28, 1.48], [8.93, 2.64, 6.5], [12.97, 2.23, 5.85], [6.5, 12.33, 12.46], [1.41, 3.0, 1.06], [4.2, 8.31, 0.03], [1.43, 13.54, 1.63], [6.58, 2.22, 9.29], [7.61, 7.14, 0.31], [12.69, 8.11, 13.4], [12.4, 5.27, 4.87], [11.88, 10.94, 1.15], [13.95, 6.05, 1.99], [7.37, 9.79, 3.3], [5.41, 4.0, 4.58]], "S": [[3.49, 4.33, 7.88], [0.39, 11.88, 9.2], [5.3, 3.7, 10.48], [14.0, 1.23, 1.12], [13.12, 11.9, 2.83], [4.88, 1.87, 5.13], [8.08, 0.6, 6.02], [3.98, 4.11, 2.73], [13.92, 5.57, 11.04], [13.78, 4.46, 0.38], [13.0, 3.36, 3.83], [1.56, 7.18, 0.9], [3.8, 8.82, 11.85], [10.41, 5.37, 3.77], [6.83, 0.46, 11.73], [6.6, 6.11, 12.53], [13.76, 3.8, 10.09], [5.01, 12.08, 4.02], [1.79, 8.21, 9.01], [13.98, 9.78, 5.24], [4.67, 1.12, 8.66], [6.4, 6.27, 2.03], [10.5, 8.69, 13.13], [1.94, 5.87, 11.6], [1.83, 5.43, 5.22], [8.65, 11.8, 11.91], [12.91, 0.58, 10.51], [11.9, 12.2, 6.11], [4.62, 9.86, 8.99], [6.18, 3.13, 0.28], [9.14, 8.41, 2.66], [1.11, 2.42, 6.61], [9.29, 4.81, 13.99], [12.14, 7.29, 1.44], [4.34, 7.32, 6.71], [12.04, 4.06, 6.83], [11.56, 12.82, 13.95], [12.55, 9.27, 10.37], [10.93, 2.88, 11.81], [3.2, 10.1, 1.01], [13.57, 10.16, 13.86]], "Se": [[7.13, 3.84, 7.6], [10.59, 6.79, 8.12], [1.72, 13.05, 12.37], [8.29, 10.89, 5.23], [7.52, 3.29, 3.62], [9.4, 13.74, 9.04], [10.46, 6.43, 10.41], [6.41, 9.24, 13.91], [2.88, 11.51, 6.55], [1.82, 13.96, 3.98], [10.32, 1.81, 8.36], [9.49, 12.7, 3.06], [9.05, 1.3, 0.61], [3.45, 8.25, 3.81], [12.86, 8.81, 6.88], [6.54, 12.71, 0.9], [7.72, 6.71, 5.59], [3.57, 0.52, 1.13], [7.64, 11.09, 8.63], [7.11, 7.29, 9.22], [2.27, 2.88, 12.77]]}}, "density": {"method": "The volume that VASP's r²SCAN+rVV10 gave after the learned potential's quench.", "known_error": "It was about 4% under the measured density in 32 chalcogenide glasses and films.", "g_per_cm3": 3.61}, "thermal_conductivity": {"method": "Calculated by the harmonic theory of Allen and Feldman, in r²SCAN+rVV10 without spin, by our plane-wave PAW DFT code. That relaxed the cell's atoms again at its volume, to 0.003 eV/Å, and found its force constants by perturbation theory, at 300 eV and Γ. They were interpolated to 4×4×4 wavevectors, with the long-ranged forces of the Born charges. A mode's diffusivity sums its couplings to the others by the heat flux, and we gave that sum's delta function a Gaussian's standard deviation of 0.49 meV, which is four spacings of the lower half of the modes. The modes have Bose–Einstein statistics, and the structure is frozen at every temperature. Anharmonicity, the long free paths of sound waves, any electrons' heat and a film's interfaces are left out.", "known_error": "It usually reads low, and it failed its check on changes. For about 35 chalcogenide glasses and films at room temperature, it gave a median of about 0.75 of the measured value, and 0.6 to 1.15 for eight in ten. Most bulk selenides read about 0.7, as did Ge₂Sb₂Te₅, the best-measured film, while one laboratory's films and two Te-rich glasses mostly read high. It followed the changes among bulk Ge–Ga–Se glasses, but among like tellurides it did worse than assuming none. Other temperatures are unchecked, and many such glasses soften or crystallise below 600 K.", "cautions": ["Some of these results are doubtful; see the notes after them."], "at_300_k_w_per_m_k": 0.172, "along_x_y_and_z_at_300_k_w_per_m_k": [0.16, 0.152, 0.203], "by_temperature_w_per_m_k": {"100 K": 0.148, "150 K": 0.16, "200 K": 0.166, "250 K": 0.17, "300 K": 0.172, "400 K": 0.174, "500 K": 0.175, "600 K": 0.176}, "notes_on_the_results": {"cautions": ["In this cell, some interpolated modes away from Γ are imaginary, and are left out."]}}, "dielectric_response": {"method": "Perturbation theory in r²SCAN+rVV10 by our DFT code, on one shifted k-point, with the ions' part from the harmonic modes at Γ. One soft mode can dominate that part in a cell.", "known_error": "These weren't checked against measurements, and defect levels in a quenched cell's gap can inflate them. In 99 chalcogenide cells the electronic constant was a median 6% above that of a method in VASP, and the static one 9%.", "electronic_dielectric_constant": 6.88, "static_dielectric_constant": 9.67, "mean_born_charges_e": {"As": 1.82, "S": -1.28, "Se": -0.96}}, "run_times": ["r²SCAN+rVV10 relaxation, perturbation theory with a field and Allen–Feldman sums in our DFT code (102 atoms): 640 s on 16 vCPUs (AMD EPYC)."]}